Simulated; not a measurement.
{"formula": "Sc5IrPt2", "space_group": "Pbam", "property": "Bader charges", "method": {"name": "r²SCAN, with Bader's analysis of the density", "program": "our DFT code", "known_error": "In our tests on over 100 crystals, our DFT code's and VASP's mean charges of an element differed by 0.01 e in the median, and by about 0.3 e at most, in perchlorates, where our DFT code's match a calculation with all the electrons."}, "notes": ["Sites are numbered by element in the order of the structure's list, and are given only where an element's atoms differ by 0.05 e or more.", "A Bader charge is not an oxidation state: in a salt it's usually smaller, and in an alloy it also counts how the atoms share the space.", "Our own script averages the atoms' charges, and gives any maximum of the density on a bond between two like atoms of a non-metal or metalloid to those atoms.", "Electrons between the atoms, as in an electride, count as an atom's unless the density has a maximum there.", "The values leave out spin–orbit coupling."], "values": {"mean_charges_e": {"Sc": 1.53, "Ir": -2.86, "Pt": -2.39}, "charges_of_unlike_sites_e": {"Sc1": 1.56, "Sc2": 1.5, "Sc3": 1.54}, "mean_basin_volumes_Å3": {"Sc": 11.4, "Ir": 34.2, "Pt": 31.8}}, "structure": {"cell": {"a": 6.241, "b": 11.012, "c": 4.508}, "sites": [["Sc", "2a", 0, 0, 0], ["Sc", "4g", 0.1516, 0.2832, 0], ["Sc", "4h", 0.1741, 0.5999, 0.5], ["Ir", "2c", 0, 0.5, 0], ["Pt", "4h", 0.0842, 0.8485, 0.5]], "relaxed_in": "r²SCAN", "starting_structure": "a calculated one from the Alexandria database"}, "ground_state": {"method": "r²SCAN", "program": "our DFT code", "energy_above_hull_meV_per_atom": 43, "magnetic_order": "none"}, "run_times": {"this_property": ["Our DFT code, r²SCAN single point with Bader charges (16 atoms, 288 k-points): 18 s on 16 vCPUs (AMD EPYC)."]}}